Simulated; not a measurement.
{"material": "Hg₀.₁₈₇₅Zn₀.₈₁₂₅S₀.₇₅Te₀.₂₅/GaAs on GaAs(110)", "family": "junctions between semiconductors of different families", "design": {"substrate": "GaAs", "face": "110", "first": "Hg0.1875Zn0.8125S0.75Te0.25", "second": "GaAs"}, "junction": "Hg₀.₁₈₇₅Zn₀.₈₁₂₅S₀.₇₅Te₀.₂₅/GaAs on GaAs(110)", "substrate": "GaAs", "face": "110", "method": "VASP. Each layer is strained to the substrate's lattice and relaxed in r²SCAN+rVV10. Its band edges are HSE06's, plus the shift that spin–orbit coupling gives the valence edge in r²SCAN. A superlattice of the two, relaxed in r²SCAN, lines them up. An alloy's conduction edge is the centre of its lowest unfolded valley. Its valence edge comes from the centre of its cell's three top levels, split again by the standard three-band formula, with its parents' calculated splitting under this strain and the cell's own strength of spin–orbit coupling.", "check_against_measurements": {"summary": "Against 14 measured junctions between families, the barrier for holes missed by 0.38 eV on average and by up to 0.75. Ten have germanium or its tin alloy as one side, six of them from one laboratory, and all ten steps came out too large in size. Only two join a III–V to a II–VI, and both came out about 0.2 eV too small. The other two, with silicon and copper chloride, came out 0.6 eV too small, and silicon-rich layers were left out of these rules after that was seen. Ten were measured on (001), where the offset depends on the interface's make-up, and all were calculated on (110). Barriers for electrons missed by 0.34 on average, their changes were no better than predicting none, and the gaps weren't scored.", "properties": {"barrier for holes": {"bar": "missed, with values 0.38 eV off on average against a bar of 0.34, though its error in a change is 0.17 where predicting no change has 0.49", "least_change_taken_as_resolved": "0.65 eV"}}, "failed": {"barrier for electrons": "an error in a change of 0.34 eV, against a bar of 0.17 and 0.33 for predicting no change"}}, "limits": "The atoms are at rest and the interfaces abrupt. Each layer is taken as coherent and uniform, whether or not it could be grown so. This method's gaps are mostly too small, by up to about 0.3 eV in cubic III–V compounds, 0.5 in cubic II–VI ones and 0.9 in ZnO, so it can close a narrow gap that is really open. Real interfaces between families mix and dope each other, which is left out. Against the centre of the top levels in cells of 256 atoms, in r²SCAN without spin–orbit coupling, an alloy's valence edge was mostly within 0.04 eV, but up to 0.12 too low in alloys of very unlike anions, whose highest, partly localised level lay up to 0.18 above it. The small cell also mixes the valleys, so the conduction edge can lie 0.3 eV above the cell's lowest level, and is then uncertain by about 0.1.", "definition": "A barrier is the step in energy that a carrier meets in passing from the first layer into the second, as the mean of the superlattice's two interfaces. For electrons it is the second layer's conduction edge less the first's, and for holes the first layer's valence edge less the second's.", "barriers_eV": {"HSE06": {"electrons": 0.257, "holes": -0.679}, "HSE06 with spin–orbit coupling": {"electrons": 0.257, "holes": -0.663}}, "alignment_as_calculated": "of type II, with electrons in the first layer and holes in the second, whose edges lie 1.05 eV apart, though its smaller barrier is near enough to zero for the method's error to change the type", "first_layer": {"material": "Hg0.1875Zn0.8125S0.75Te0.25", "cell": "one special quasirandom structure of 32 atoms", "unstrained_a_by_Vegards_law_A": 5.647, "mean_strain_in_plane_percent": 0.07, "strain_along_growth_axis_percent": -0.49, "mean_tensile_stress_in_plane_GPa": -0.0, "mean_bond_lengths_A": {"Hg–S": 2.565, "Hg–Te": 2.732, "Zn–S": 2.356, "Zn–Te": 2.591}, "band_gap_eV": {"HSE06": 1.834, "HSE06 with spin–orbit coupling": 1.71}, "HSE06_valleys_above_conduction_edge_eV": {"Γ": [0.0], "L": [1.28, 1.18, 1.44, 1.39], "X": [1.57, 1.57, 1.49], "Δ": [1.69, 1.68, 1.6]}, "splitting_of_top_two_valence_bands_from_its_parents_under_this_strain_eV": 0.004, "small_cells_own_highest_level_above_the_valence_edge_eV": 0.161, "structure_before_relaxing": {"cell_A": [[7.992, 0.0, 0.0], [0.0, 11.302, 0.0], [0.0, 0.0, 7.983]], "symbols": ["Zn", "S", "Hg", "S", "Zn", "Te", "Hg", "Te", "Zn", "S", "Hg", "S", "Zn", "Te", "Zn", "S", "Zn", "S", "Zn", "S", "Zn", "S", "Zn", "S", "Zn", "S", "Zn", "S", "Zn", "Te", "Zn", "S"], "positions_A": [[0.0, 0.0, 0.998], [0.0, 1.413, 2.994], [1.998, 2.826, 2.994], [1.998, 4.238, 0.998], [0.0, 0.0, 4.989], [0.0, 1.413, 6.985], [1.998, 2.826, 6.985], [1.998, 4.238, 4.989], [0.0, 5.651, 0.998], [0.0, 7.064, 2.994], [1.998, 8.476, 2.994], [1.998, 9.889, 0.998], [0.0, 5.651, 4.989], [0.0, 7.064, 6.985], [1.998, 8.476, 6.985], [1.998, 9.889, 4.989], [3.996, 0.0, 0.998], [3.996, 1.413, 2.994], [5.994, 2.826, 2.994], [5.994, 4.238, 0.998], [3.996, 0.0, 4.989], [3.996, 1.413, 6.985], [5.994, 2.826, 6.985], [5.994, 4.238, 4.989], [3.996, 5.651, 0.998], [3.996, 7.064, 2.994], [5.994, 8.476, 2.994], [5.994, 9.889, 0.998], [3.996, 5.651, 4.989], [3.996, 7.064, 6.985], [5.994, 8.476, 6.985], [5.994, 9.889, 4.989]]}, "structure_after_relaxing": {"cell_A": [[7.992, 0.0, 0.0], [0.0, 11.302, 0.0], [0.0, 0.0, 7.947]], "symbols": ["Zn", "S", "Hg", "S", "Zn", "Te", "Hg", "Te", "Zn", "S", "Hg", "S", "Zn", "Te", "Zn", "S", "Zn", "S", "Zn", "S", "Zn", "S", "Zn", "S", "Zn", "S", "Zn", "S", "Zn", "Te", "Zn", "S"], "positions_A": [[-0.037, -0.164, 1.108], [-0.187, 1.252, 2.94], [1.985, 2.509, 2.966], [1.996, 4.429, 1.162], [-0.037, -0.12, 4.808], [-0.114, 1.325, 6.955], [2.153, 2.85, 7.131], [2.013, 4.426, 4.895], [-0.077, 5.546, 1.112], [-0.194, 7.029, 2.949], [1.989, 8.364, 2.994], [2.039, 10.035, 0.976], [-0.255, 5.681, 4.847], [-0.008, 7.141, 6.98], [2.008, 8.795, 6.939], [2.034, 10.058, 4.972], [4.076, -0.032, 0.991], [4.167, 1.247, 2.956], [5.967, 2.759, 2.948], [5.943, 4.178, 1.043], [4.072, -0.001, 4.96], [4.163, 1.28, 6.967], [5.851, 2.932, 6.961], [5.96, 4.149, 4.901], [4.023, 5.588, 1.12], [4.171, 7.052, 2.932], [5.975, 8.512, 2.955], [5.98, 9.889, 1.061], [4.238, 5.721, 4.806], [4.019, 7.146, 6.964], [6.007, 8.765, 6.96], [5.982, 9.886, 4.89]]}}, "second_layer": {"material": "GaAs", "cell": "four atoms", "unstrained_a_by_Vegards_law_A": 5.651, "mean_strain_in_plane_percent": 0.0, "strain_along_growth_axis_percent": -0.0, "mean_tensile_stress_in_plane_GPa": -0.0, "mean_bond_lengths_A": {"Ga–As": 2.447}, "band_gap_eV": {"HSE06": 1.412, "HSE06 with spin–orbit coupling": 1.304}, "HSE06_valleys_above_conduction_edge_eV": {"Γ": [-0.0], "L": [0.35, 0.35, 0.35, 0.35], "Δ": [0.62, 0.62, 0.62], "X": [0.65, 0.65, 0.65]}, "r2SCAN_splitting_of_top_two_valence_bands_eV": 0.0, "structure_before_relaxing": {"cell_A": [[3.996, 0.0, 0.0], [0.0, 5.651, 0.0], [0.0, 0.0, 3.996]], "symbols": ["Ga", "As", "Ga", "As"], "positions_A": [[0.0, 0.0, 0.999], [0.0, 1.413, 2.997], [1.998, 2.826, 2.997], [1.998, 4.238, 0.999]]}, "structure_after_relaxing": {"cell_A": [[3.996, 0.0, 0.0], [0.0, 5.651, 0.0], [0.0, 0.0, 3.996]], "symbols": ["Ga", "As", "Ga", "As"], "positions_A": [[0.0, 0.0, 0.999], [0.0, 1.413, 2.997], [1.998, 2.826, 2.997], [1.998, 4.238, 0.999]]}}, "superlattice_before_relaxing": {"cell_A": [[7.992, 0.0, 0.0], [0.0, 11.302, 0.0], [0.0, 0.0, 31.877]], "symbols": ["Zn", "S", "Hg", "S", "Zn", "Te", "Hg", "Te", "Zn", "S", "Hg", "S", "Zn", "Te", "Zn", "S", "Zn", "S", "Zn", "S", "Zn", "S", "Zn", "S", "Zn", "S", "Zn", "S", "Zn", "Te", "Zn", "S", "Zn", "S", "Hg", "S", "Zn", "Te", "Hg", "Te", "Zn", "S", "Hg", "S", "Zn", "Te", "Zn", "S", "Zn", "S", "Zn", "S", "Zn", "S", "Zn", "S", "Zn", "S", "Zn", "S", "Zn", "Te", "Zn", "S", "Ga", "As", "Ga", "As", "Ga", "As", "Ga", "As", "Ga", "As", "Ga", "As", "Ga", "As", "Ga", "As", "Ga", "As", "Ga", "As", "Ga", "As", "Ga", "As", "Ga", "As", "Ga", "As", "Ga", "As", "Ga", "As", "Ga", "As", "Ga", "As", "Ga", "As", "Ga", "As", "Ga", "As", "Ga", "As", "Ga", "As", "Ga", "As", "Ga", "As", "Ga", "As", "Ga", "As", "Ga", "As", "Ga", "As", "Ga", "As", "Ga", "As", "Ga", "As"], "positions_A": [[7.955, 11.138, 1.108], [7.804, 1.252, 2.94], [1.985, 2.509, 2.966], [1.996, 4.429, 1.162], [7.955, 11.182, 4.808], [7.877, 1.325, 6.955], [2.153, 2.85, 7.131], [2.013, 4.426, 4.895], [7.915, 5.546, 1.112], [7.798, 7.029, 2.949], [1.989, 8.364, 2.994], [2.039, 10.035, 0.976], [7.737, 5.681, 4.847], [7.983, 7.141, 6.98], [2.008, 8.795, 6.939], [2.034, 10.058, 4.972], [4.076, 11.27, 0.991], [4.167, 1.247, 2.956], [5.967, 2.759, 2.948], [5.943, 4.178, 1.043], [4.072, 11.301, 4.96], [4.163, 1.28, 6.967], [5.851, 2.932, 6.961], [5.96, 4.149, 4.901], [4.023, 5.588, 1.12], [4.171, 7.052, 2.932], [5.975, 8.512, 2.955], [5.98, 9.889, 1.061], [4.238, 5.721, 4.806], [4.019, 7.146, 6.964], [6.007, 8.765, 6.96], [5.982, 9.886, 4.89], [7.955, 11.138, 9.055], [7.804, 1.252, 10.886], [1.985, 2.509, 10.912], [1.996, 4.429, 9.108], [7.955, 11.182, 12.754], [7.877, 1.325, 14.901], [2.153, 2.85, 15.077], [2.013, 4.426, 12.842], [7.915, 5.546, 9.059], [7.798, 7.029, 10.896], [1.989, 8.364, 10.941], [2.039, 10.035, 8.922], [7.737, 5.681, 12.794], [7.983, 7.141, 14.927], [2.008, 8.795, 14.885], [2.034, 10.058, 12.918], [4.076, 11.27, 8.937], [4.167, 1.247, 10.903], [5.967, 2.759, 10.895], [5.943, 4.178, 8.989], [4.072, 11.301, 12.907], [4.163, 1.28, 14.914], [5.851, 2.932, 14.907], [5.96, 4.149, 12.847], [4.023, 5.588, 9.067], [4.171, 7.052, 10.879], [5.975, 8.512, 10.902], [5.98, 9.889, 9.008], [4.238, 5.721, 12.752], [4.019, 7.146, 14.911], [6.007, 8.765, 14.907], [5.982, 9.886, 12.837], [0.0, 0.0, 16.892], [0.0, 1.413, 18.89], [1.998, 2.826, 18.89], [1.998, 4.238, 16.892], [0.0, 0.0, 20.888], [0.0, 1.413, 22.886], [1.998, 2.826, 22.886], [1.998, 4.238, 20.888], [0.0, 0.0, 24.884], [0.0, 1.413, 26.882], [1.998, 2.826, 26.882], [1.998, 4.238, 24.884], [0.0, 0.0, 28.88], [0.0, 1.413, 30.878], [1.998, 2.826, 30.878], [1.998, 4.238, 28.88], [0.0, 5.651, 16.892], [0.0, 7.064, 18.89], [1.998, 8.476, 18.89], [1.998, 9.889, 16.892], [0.0, 5.651, 20.888], [0.0, 7.064, 22.886], [1.998, 8.476, 22.886], [1.998, 9.889, 20.888], [0.0, 5.651, 24.884], [0.0, 7.064, 26.882], [1.998, 8.476, 26.882], [1.998, 9.889, 24.884], [0.0, 5.651, 28.88], [0.0, 7.064, 30.878], [1.998, 8.476, 30.878], [1.998, 9.889, 28.88], [3.996, 0.0, 16.892], [3.996, 1.413, 18.89], [5.994, 2.826, 18.89], [5.994, 4.238, 16.892], [3.996, 0.0, 20.888], [3.996, 1.413, 22.886], [5.994, 2.826, 22.886], [5.994, 4.238, 20.888], [3.996, 0.0, 24.884], [3.996, 1.413, 26.882], [5.994, 2.826, 26.882], [5.994, 4.238, 24.884], [3.996, 0.0, 28.88], [3.996, 1.413, 30.878], [5.994, 2.826, 30.878], [5.994, 4.238, 28.88], [3.996, 5.651, 16.892], [3.996, 7.064, 18.89], [5.994, 8.476, 18.89], [5.994, 9.889, 16.892], [3.996, 5.651, 20.888], [3.996, 7.064, 22.886], [5.994, 8.476, 22.886], [5.994, 9.889, 20.888], [3.996, 5.651, 24.884], [3.996, 7.064, 26.882], [5.994, 8.476, 26.882], [5.994, 9.889, 24.884], [3.996, 5.651, 28.88], [3.996, 7.064, 30.878], [5.994, 8.476, 30.878], [5.994, 9.889, 28.88]]}, "superlattice_after_relaxing": {"cell_A": [[7.992, 0.0, 0.0], [0.0, 11.302, 0.0], [0.0, 0.0, 31.877]], "symbols": ["Zn", "S", "Hg", "S", "Zn", "Te", "Hg", "Te", "Zn", "S", "Hg", "S", "Zn", "Te", "Zn", "S", "Zn", "S", "Zn", "S", "Zn", "S", "Zn", "S", "Zn", "S", "Zn", "S", "Zn", "Te", "Zn", "S", "Zn", "S", "Hg", "S", "Zn", "Te", "Hg", "Te", "Zn", "S", "Hg", "S", "Zn", "Te", "Zn", "S", "Zn", "S", "Zn", "S", "Zn", "S", "Zn", "S", "Zn", "S", "Zn", "S", "Zn", "Te", "Zn", "S", "Ga", "As", "Ga", "As", "Ga", "As", "Ga", "As", "Ga", "As", "Ga", "As", "Ga", "As", "Ga", "As", "Ga", "As", "Ga", "As", "Ga", "As", "Ga", "As", "Ga", "As", "Ga", "As", "Ga", "As", "Ga", "As", "Ga", "As", "Ga", "As", "Ga", "As", "Ga", "As", "Ga", "As", "Ga", "As", "Ga", "As", "Ga", "As", "Ga", "As", "Ga", "As", "Ga", "As", "Ga", "As", "Ga", "As", "Ga", "As", "Ga", "As", "Ga", "As"], "positions_A": [[7.953, 11.188, 0.896], [7.81, 1.141, 2.866], [1.987, 2.434, 2.789], [1.994, 4.269, 0.883], [7.954, 11.078, 4.742], [7.878, 1.226, 6.887], [2.141, 2.775, 7.0], [2.012, 4.327, 4.747], [7.955, 5.555, 0.953], [7.808, 6.929, 2.881], [1.992, 8.267, 2.982], [1.994, 9.911, 0.934], [7.734, 5.576, 4.766], [7.985, 7.028, 6.907], [2.008, 8.679, 6.876], [2.038, 9.961, 4.928], [4.032, 11.192, 0.954], [4.164, 1.141, 2.945], [5.977, 2.648, 2.925], [5.993, 4.134, 1.051], [4.077, 11.201, 4.927], [4.155, 1.192, 6.918], [5.853, 2.83, 6.912], [5.956, 4.052, 4.856], [4.028, 5.545, 0.939], [4.169, 6.941, 2.841], [5.98, 8.412, 2.883], [5.992, 9.811, 0.976], [4.241, 5.627, 4.729], [4.017, 7.03, 6.902], [6.004, 8.652, 6.894], [5.983, 9.777, 4.825], [7.954, 11.043, 8.992], [7.81, 1.145, 10.834], [1.987, 2.422, 10.845], [2.003, 4.312, 9.016], [7.951, 11.07, 12.709], [7.907, 1.291, 14.817], [2.172, 2.869, 15.182], [2.01, 4.296, 12.809], [7.928, 5.447, 8.994], [7.805, 6.922, 10.834], [1.991, 8.27, 10.864], [2.036, 9.933, 8.849], [7.741, 5.542, 12.712], [7.979, 7.086, 14.811], [2.004, 8.744, 14.825], [2.035, 9.961, 12.835], [4.071, 11.173, 8.871], [4.164, 1.145, 10.837], [5.97, 2.645, 10.809], [5.953, 4.081, 8.924], [4.073, 11.191, 12.835], [4.138, 1.218, 14.832], [5.845, 2.88, 14.835], [5.955, 4.04, 12.744], [4.026, 5.48, 9.017], [4.168, 6.945, 10.831], [5.976, 8.402, 10.824], [5.978, 9.786, 8.934], [4.226, 5.592, 12.695], [4.022, 7.094, 14.835], [6.009, 8.756, 14.878], [5.981, 9.782, 12.755], [-0.003, 0.001, 17.093], [0.0, 1.53, 18.983], [2.003, 2.922, 19.062], [2.015, 4.405, 17.161], [0.001, 0.103, 20.966], [0.0, 1.512, 22.96], [1.997, 2.92, 22.994], [1.995, 4.347, 21.026], [-0.004, 0.095, 24.947], [-0.003, 1.509, 26.936], [1.997, 2.917, 26.945], [1.998, 4.343, 24.968], [0.001, 0.113, 28.938], [0.004, 1.474, 30.953], [1.999, 2.884, 30.87], [1.997, 4.343, 28.921], [-0.057, 5.668, 17.039], [-0.011, 7.179, 18.953], [2.007, 8.587, 18.907], [2.021, 9.983, 16.898], [-0.003, 5.76, 20.956], [-0.004, 7.168, 22.952], [1.997, 8.577, 22.942], [1.992, 9.98, 20.932], [-0.006, 5.748, 24.945], [-0.005, 7.164, 26.937], [1.996, 8.575, 26.945], [1.996, 9.989, 24.943], [0.001, 5.763, 28.94], [-0.003, 7.109, 30.969], [1.996, 8.515, 30.907], [1.996, 9.987, 28.949], [4.021, 0.079, 16.937], [3.994, 1.521, 18.922], [5.988, 2.93, 18.931], [5.96, 4.247, 16.869], [3.992, 0.092, 20.925], [3.993, 1.507, 22.931], [5.992, 2.921, 22.946], [5.996, 4.337, 20.942], [3.997, 0.097, 24.936], [3.994, 1.506, 26.938], [5.991, 2.922, 26.966], [5.991, 4.33, 24.954], [3.991, 0.113, 28.953], [3.988, 1.466, 30.983], [5.99, 2.851, 30.918], [5.99, 4.345, 28.971], [4.045, 5.718, 17.097], [4.008, 7.189, 19.013], [5.989, 8.596, 18.964], [5.987, 9.966, 16.956], [3.998, 5.745, 20.987], [3.997, 7.169, 22.965], [5.992, 8.581, 22.961], [5.997, 9.997, 20.965], [3.998, 5.75, 24.954], [3.997, 7.167, 26.94], [5.992, 8.58, 26.962], [5.992, 9.988, 24.959], [3.991, 5.764, 28.936], [3.993, 7.106, 30.963], [5.99, 8.491, 30.891], [5.992, 9.998, 28.963]]}, "run_times": ["r²SCAN+rVV10 relaxation of a strained layer in VASP, 2 runs (4 to 32 atoms): 31 to 3,038 s each on 16 vCPUs (AMD EPYC, Intel Xeon).", "r²SCAN and HSE06 levels of a strained layer in VASP, 2 runs (4 to 32 atoms): 118 to 1,604 s each on 16 vCPUs (AMD EPYC).", "r²SCAN levels of a strained layer, without and with spin–orbit coupling, in VASP, 2 runs (4 to 32 atoms): 30 to 937 s each on 16 vCPUs (AMD EPYC).", "r²SCAN relaxation of the superlattice in VASP (128 atoms): 3,503 s on 60 vCPUs (Intel Xeon)."]}